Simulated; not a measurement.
{"formula": "Na3La2NpSe6", "space_group": "C2/m", "property": "altermagnetism and spin splitting", "method": {"name": "r²SCAN+rVV10", "program": "dft", "known_error": "Its classing of a given order agreed with a second analysis for all 137 antiferromagnets in our tests, so it is as sure as the calculated order and structure."}, "notes": ["These values belong to the calculated collinear order, which may well not be the real one, and another order would have others.", "The values leave out spin–orbit coupling.", "The remaining notes are on the crystal's structure and ground state.", "A partly filled 5f shell has several states in r²SCAN, and a calculation can end in one that is up to 0.1 eV per atom above the lowest, with another gap and another ranking of the magnetic orders.", "The moments on neptunium are the spins alone, without the orbital moment, which opposes the spin and is usually as large or larger. The real moments on neptunium, and their order, may be quite different, or they may vanish.", "r²SCAN puts the filled 5f levels of neptunium too high and the empty ones too low, so the real gap may be much wider than r²SCAN's.", "r²SCAN+rVV10 can choose the wrong magnetic order, or give one to a crystal that really has none."], "values": {"is_altermagnet": false, "largest_spin_moment_within_a_sphere_μB": 3.71}, "structure": {"cell": {"a": 7.475, "b": 12.947, "c": 7.274, "beta": 110.04}, "sites": [["Na", "2a", 0, 0, 0], ["Na", "4g", 0, 0.3332, 0], ["La", "4h", 0, 0.1666, 0.5], ["Np", "2d", 0, 0.5, 0.5], ["Se", "4i", 0.2521, 0, 0.7401], ["Se", "8j", 0.2444, 0.336, 0.7412]], "relaxed_in": "r²SCAN+rVV10", "starting_structure": "a calculated one from the Alexandria database"}, "ground_state": {"method": "r²SCAN+rVV10", "program": "dft", "energy_above_hull_meV_per_atom": 0, "magnetic_order": "antiferromagnetic"}, "notes_on_the_results": {"notes": ["In the calculated order, spins are opposed in all of the Np–Np pairs at 7.27 Å and in 2/3 at 7.47 Å. The real crystal's pattern can be another.", "It isn't an altermagnet, since a translation takes one spin's atoms to the other's, which makes the two spins' bands the same at every k-point. None of the orders that were searched is one.", "The remaining notes are on the crystal's structure and ground state.", "The spins lie 7.3 Å or more apart and hardly couple, so they would be paramagnetic at all but the lowest temperatures."]}}